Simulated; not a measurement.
{"formula": "C7H8O2", "space_group": "P2_1/c", "property": "electric field gradients and quadrupole couplings", "method": {"name": "r²SCAN+rVV10", "program": "dft", "known_error": "In our tests on 74 crystals, 83 quadrupole couplings of various elements lay typically 10% from the measured ones, and within 25% four times in five, though small ones can be far off."}, "notes": ["The gradients are for atoms at rest. Vzz is the tensor's principal value of largest size. A coupling is the size of eQVzz/h, for the isotope's tabulated quadrupole moment Q (Stone, IAEA, INDC(NDS)-0833, 2021). A site's number counts its element's sites in the structure's order.", "Our tests had no ²H. Where water or a CH₃, NH₃ or NH₄ group turns, a measured coupling is an average, and can be far smaller.", "The remaining notes are on the crystal's structure and ground state.", "In a crystal of molecules, the gap in r²SCAN+rVV10 was typically 35 to 45% narrower than by G₀W₀ in our tests."], "caution": "Some of these results are doubtful; see the notes after them.", "structure": {"cell": {"a": 9.802, "b": 8.08, "c": 7.479, "beta": 108.11}, "sites": [["C", "4e", 0.0655, 0.0359, 0.2642], ["C", "4e", 0.1591, 0.5976, 0.7281], ["C", "4e", 0.2323, 0.2513, 0.2397], ["C", "4e", 0.2722, 0.6812, 0.892], ["C", "4e", 0.3111, 0.5451, 0.7871], ["C", "4e", 0.3494, 0.1308, 0.3221], ["C", "4e", 0.4062, 0.0245, 0.1885], ["H", "4e", 0.0483, 0.5171, 0.3067], ["H", "4e", 0.083, 0.0539, 0.4142], ["H", "4e", 0.1168, 0.6702, 0.6009], ["H", "4e", 0.2701, 0.6552, 0.0332], ["H", "4e", 0.3008, 0.6935, 0.3658], ["H", "4e", 0.3626, 0.0462, 0.0384], ["H", "4e", 0.4299, 0.1726, 0.4496], ["H", "4e", 0.5201, -0.0033, 0.2401], ["O", "4e", 0.0966, 0.1965, 0.1895], ["O", "4e", 0.253, 0.103, 0.7138]], "relaxed_in": "r²SCAN+rVV10", "starting_structure": "a measured one from the Crystallography Open Database"}, "values": {"sites": {"C1": {"Vzz_1e21_V_per_m2": 5.37, "asymmetry": 0.22}, "C2": {"Vzz_1e21_V_per_m2": 1.98, "asymmetry": 0.49}, "C3": {"Vzz_1e21_V_per_m2": 3.61, "asymmetry": 0.98}, "C4": {"Vzz_1e21_V_per_m2": 1.72, "asymmetry": 0.41}, "C5": {"Vzz_1e21_V_per_m2": 2.81, "asymmetry": 0.2}, "C6": {"Vzz_1e21_V_per_m2": 2.09, "asymmetry": 0.82}, "C7": {"Vzz_1e21_V_per_m2": 2.05, "asymmetry": 0.65}, "H1": {"Vzz_1e21_V_per_m2": 2.74, "asymmetry": 0.08, "isotope": "2H", "quadrupole_coupling_size_MHz": 0.189, "highest_NQR_line_MHz": 0.146}, "H2": {"Vzz_1e21_V_per_m2": 2.61, "asymmetry": 0.08, "isotope": "2H", "quadrupole_coupling_size_MHz": 0.18, "highest_NQR_line_MHz": 0.139}, "H3": {"Vzz_1e21_V_per_m2": 2.84, "asymmetry": 0.09, "isotope": "2H", "quadrupole_coupling_size_MHz": 0.196, "highest_NQR_line_MHz": 0.152}, "H4": {"Vzz_1e21_V_per_m2": 2.89, "asymmetry": 0.05, "isotope": "2H", "quadrupole_coupling_size_MHz": 0.2, "highest_NQR_line_MHz": 0.152}, "H5": {"Vzz_1e21_V_per_m2": 2.87, "asymmetry": 0.06, "isotope": "2H", "quadrupole_coupling_size_MHz": 0.199, "highest_NQR_line_MHz": 0.152}, "H6": {"Vzz_1e21_V_per_m2": 2.82, "asymmetry": 0.05, "isotope": "2H", "quadrupole_coupling_size_MHz": 0.195, "highest_NQR_line_MHz": 0.148}, "H7": {"Vzz_1e21_V_per_m2": 2.85, "asymmetry": 0.1, "isotope": "2H", "quadrupole_coupling_size_MHz": 0.197, "highest_NQR_line_MHz": 0.153}, "H8": {"Vzz_1e21_V_per_m2": 2.73, "asymmetry": 0.06, "isotope": "2H", "quadrupole_coupling_size_MHz": 0.189, "highest_NQR_line_MHz": 0.145}, "O1": {"Vzz_1e21_V_per_m2": 15.1, "asymmetry": 0.46, "Vzz_axis": "at 31° to its shortest bond (to C)", "isotope": "17O", "quadrupole_coupling_size_MHz": 9.35, "highest_NQR_line_MHz": 2.7}, "O2": {"Vzz_1e21_V_per_m2": -15.0, "asymmetry": 0.07, "Vzz_axis": "at 89° to its shortest bond (to C)", "isotope": "17O", "quadrupole_coupling_size_MHz": 9.27, "highest_NQR_line_MHz": 2.78}}}, "ground_state": {"method": "r²SCAN+rVV10", "program": "dft", "energy_above_hull_meV_per_atom": 294, "magnetic_order": "none"}, "notes_on_the_results": {"notes": ["By Löwdin's projections, O1's p orbital along the axis of Vzz holds 1.28 electrons, and the two across it 1.71 each on average; O2's p orbital along the axis of Vzz holds 1.82 electrons, and the two across it 1.48 each on average. These counts move charge from anions to cations, so they compare only between sites with like neighbours, and to about 0.03 electron. In our tests such counts followed large changes of a gradient, but not always those of about 10%.", "Where the asymmetry is near 1, Vzz's sign and axis say little.", "The remaining notes are on the crystal's structure and ground state.", "Its volume ends 7% smaller than in the measured structure from which it began. The calculation leaves out thermal and zero-point expansion."]}, "run_times": {"this_property": ["r²SCAN+rVV10 single point with electric field gradients (68 atoms, 72 k-points): 20 s on 16 vCPUs (Intel Xeon).", "r²SCAN+rVV10 single point (68 atoms, 72 k-points): 34 s on 16 vCPUs (Intel Xeon).", "Together these used 14 vCPU-minutes."]}}